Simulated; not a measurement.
{"formula": "DyTa7O19", "space_group": "P-6c2", "property": "refractive index and optical absorption", "method": {"name": "r²SCAN by independent particles, moved to HSE06's gap, without excitons, local fields, phonons or spin–orbit coupling", "program": "our DFT code", "known_error": "We have no test with 4f electrons held in the core, and in our tests on 54 other crystals with direct gaps over 1.2 eV, it missed the refractive index measured below the gap by 3% on average."}, "notes": ["The 4f electrons of Dy are held in the core, so every transition from or to them is missing, and the real crystal can absorb light below these onsets.", "The onsets share the error of HSE06's gap. In our tests on 35 oxides of early transition metals to which it gave over 4 eV, HSE06's gap was always wider than the measured one, mostly an edge of absorption, by 1.0 eV on average.", "The remaining notes are on the crystal's structure and ground state.", "Dy is calculated as trivalent, with its 4f electrons held in the core, so their moment and levels are left out. Its PAW file is pslibrary's, regenerated with an added f projector that was set by agreement with VASP.", "The gap in r²SCAN is usually too narrow, but the 4f levels that are left out, above all Pr's and Tb's, can really lie inside a wide gap, and make the real one narrower still.", "With spin–orbit coupling a gap in r²SCAN is usually too narrow, so it needn't be nearer the real one than the gap without.", "The ground state's values with spin–orbit coupling are our DFT code's without it, plus the changes that VASP finds in r²SCAN, since our DFT code can't add it with our PAW files that hold 4f electrons in the core."], "caution": "Some of these results are doubtful; see the notes after them.", "values": {"refractive_index_at_long_wavelengths": 2.15, "electronic_permittivity": 4.63, "refractive_index_at_589_nm": 2.21, "refractive_index_at_589_nm_by_polarisation": {"across c": 2.18, "along c": 2.25}, "birefringence_at_long_wavelengths": 0.06, "birefringence_at_589_nm": 0.071, "abbe_number": 30, "onset_of_direct_absorption_at_1_per_μm_eV": 4.95, "onset_above_band_gap_eV": 0.11, "onset_of_direct_absorption_at_10_per_μm_eV": 5.3, "direct_absorption_at_589_nm_per_μm": 0, "efficiency_of_an_ideal_solar_cell_0.5_μm_thick_by_direct_absorption_percent": 0.0}, "structure": {"cell": {"a": 6.21, "c": 19.89}, "sites": [["Dy", "2a", 0, 0, 0], ["Ta", "2c", "1/3", "2/3", 0], ["Ta", "12l", 0.0268, 0.3333, 0.1557], ["O", "4g", 0, 0, 0.1309], ["O", "4h", "1/3", "2/3", 0.1663], ["O", "6k", 0.0448, 0.2897, 0.25], ["O", "12l", 0.0963, 0.3776, 0.0558], ["O", "12l", 0.4204, 0.0869, 0.6533]], "relaxed_in": "r²SCAN", "starting_structure": "a calculated one from the Materials Project"}, "ground_state": {"method": "r²SCAN", "program": "our DFT code", "energy_above_hull_meV_per_atom": 0, "magnetic_order_without_4f_moments": "none"}, "notes_on_the_results": {"notes": ["Every transition is moved up by 1.04 eV, which makes the least direct gap 4.84 eV, as in HSE06. That is also its band gap.", "The transition across r²SCAN's least direct gap, at K, is forbidden or nearly so: its Kane energy 2|p|²/m is under 0.01 eV. The first transition at that point whose mean Kane energy is 1 eV or more lies 0.89 eV higher.", "Some polarisation reaches 1 per μm at 4.90 eV, and at 5.11 eV all of them do, a spread of 0.21 eV. By axis, it is first reached at 5.11 eV across c and 4.90 eV along c.", "Up to 12 eV, the mean ε₂, smoothed by 0.1 eV, has a peak of 7.4 at 6.5 eV.", "Spin–orbit coupling, which is left out, narrows the least direct gap by an estimated 0.13 eV, and may move the onsets by as much.", "The remaining notes are on the crystal's structure and ground state.", "The ground state's band edges weren't searched for again with spin–orbit coupling, so its gap with that may be too wide."]}, "run_times": {"this_property": ["Our DFT code, HSE06 single point with band energies (54 atoms, 9 k-points, bands at 4 k-points): 5.3 min on 16 vCPUs (AMD EPYC).", "Our DFT code, r²SCAN single point with independent-particle optics (54 atoms, 50 k-points, 444 bands, k·p interpolation between the k-points): 2.1 min on 16 vCPUs (AMD EPYC).", "Our DFT code, r²SCAN single point with independent-particle optics (54 atoms, 50 k-points, 1 k-point for the optics, 168 empty bands): 88 s on 16 vCPUs (AMD EPYC).", "Together these used 2.4 vCPU-hours."]}}